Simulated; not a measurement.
{"formula": "Hf2MoGa5", "space_group": "I4/mmm", "property": "optical response and colour of a metal", "method": {"name": "r²SCAN", "program": "dft", "known_error": "In our tests on 21 metals, its reflectance near 633 nm missed the measured one by 4 percentage points in the median, but by 19 to 28 in copper, TiN and AuAl₂, and in an earlier test by 38 in VN."}, "notes": ["The spectrum is that of independent particles, without local fields or spin–orbit coupling. The free electrons' damping isn't calculated, but taken as 0.1 eV. The transitions between bands are smeared by 0.1 eV, and their lifetimes, which would smooth peaks and dips, are left out.", "A reflectance is a flat surface's at normal incidence, and the colour is that of its mirror reflection in daylight. They and ε are means over polarisations. The film is free-standing and has that mean ε, and the sunlight is AM1.5G. The sphere is far smaller than the wavelength, and a value for a range is a mean over photon energy. The dip is the lowest clear local minimum from 390 to 750 nm, and its place is only rough.", "The lowest plasmon is taken as the first energy at which ε₁ rises through zero with an ε₂ under 2, or under 5 if that zero is sharp. The strongest peak of energy loss can lie far higher. Over 8 eV ε₁ often grazes zero, so the plasmon can be many eV wide, and another zero could have counted. Its energy hasn't been tested against measurement."], "structure": {"cell": {"a": 5.718, "c": 8.106}, "sites": [["Hf", "4c", 0, 0.5, 0], ["Mo", "2a", 0, 0, 0], ["Ga", "2b", 0, 0, 0.5], ["Ga", "8f", 0.25, 0.25, 0.25]], "relaxed_in": "r²SCAN", "starting_structure": "a calculated one from the Alexandria database"}, "values": {"unscreened_plasma_energy_of_free_electrons_eV": 5.07, "least_unscreened_plasma_energy_over_polarisations_eV": 4.21, "polarisation_of_plasmon_and_onset": "across c", "lowest_plasmon_eV": 16.49, "interband_onset_eV": null, "reflectance_percent": {"450 nm": 52, "550 nm": 55, "633 nm": 58, "650 nm": 59}, "permittivity_at_633_nm": {"ε1": -2.3, "ε2": 23}, "dip_in_reflectance": {"wavelength_nm": 410, "reflectance_percent": 51}, "interband_ε2": {"0.5 eV": 80, "0.75 eV": 46, "1 eV": 35, "1.25 eV": 27, "1.5 eV": 26, "2 eV": 22, "3 eV": 18, "5 eV": 10}, "plasmonic_quality_−ε1/ε2_at_633_nm": 0.1, "colour_CIELAB": {"L*": 79, "a*": 1, "b*": 3, "C*": 3}, "sunlight_absorbed_by_an_opaque_piece_percent": 38, "daylight_through_a_10_nm_film_percent": 21, "width_of_hyperbolic_range_eV": 0.0, "absorption_of_a_small_sphere_in_water_um2_per_um3": {"400 to 700 nm": 13, "700 to 1350 nm": 4.5}, "mean_interband_ε2_from_800_to_2500_nm": 39}, "ground_state": {"method": "r²SCAN", "program": "dft", "energy_above_hull_meV_per_atom": 92, "magnetic_order": "none"}, "notes_on_the_results": {"notes": ["The free electrons' plasma energy is 5.07 eV (5.5 across c and 4.2 along c). The plasmon is given for light polarised across c, where the crystal conducts best. That polarisation's ε₁ first rises through zero at 2.81 eV, but with an ε₂ of 18 that is too damped to count as a plasmon. The lowest zero that is sharp, or has little loss, is the plasmon at 16.49 eV.", "For light polarised across c, the ε₂ of the transitions between bands is already over 1 at 0.3 eV, the lowest energy that is looked at, so no onset is given. A clear window, in which it stays under 1 just above the plasmon, is looked for only where the plasmon lies under 5 eV.", "At 633 nm, by axis, ε is −4.1 + 22i across c and 1.2 + 26i along c.", "The absorption of a small sphere of it in water has no strong, clear peak between 0.5 and 5 eV, but rises to 51 μm² per μm³ by 5 eV. The sphere's plasmon needs ε₁ near −3.5 and a small ε₂.", "From 0.93 eV to 2.19 eV, ε₁ is negative for one polarisation and positive for another, and that is the widest of several such stretches. But to count as hyperbolic it has to be larger in size than ε₂ in both, and no such range is 0.05 eV wide. Within that stretch it comes nearest at 1.20 eV, where ε is −20 + 28i across c and 15 + 29i along c."]}, "run_times": {"this_property": ["r²SCAN single point with independent-particle optics (8 atoms, 432 k-points, 122 bands, k·p interpolation between the k-points): 73 s on 4 vCPUs (AMD EPYC)."]}}